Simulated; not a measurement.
{"formula": "Ti4W2Al3C3", "space_group": "C2/c", "property": "relaxed structure and formation energy", "method": {"name": "r²SCAN", "program": "dft", "known_error": "On alloys and other crystals with few anions or none in our tests, it missed measured formation enthalpies by 0.05 eV per atom and volumes by 1.5% on average. Its competing phases and elements may have used any of our builds. Put on one zero, their energies agreed within 0.13 meV per atom in nine of ten, but about one magnetic run in fifty ended in another state."}, "notes": ["A learned potential took the relaxation's first steps, and DFT finished it. No distortion of lower symmetry was looked for, except any that an order of spins or orbitals brings, so the crystal may be unstable against one.", "The values with spin–orbit coupling rest on a further run, with no atom moved. All the others leave it out.", "The hull is built from a list of measured and predicted phases of these elements, in the same method. Most of those were relaxed by a learned potential and then loosely by DFT, which in a few left the potential's cell as it was.", "In our tests the cohesive energies of 22 transition metals missed by 0.4 eV per atom on average, and a compound carries its elements' errors in proportion.", "The states at the Fermi level are averaged over about 0.1 eV.", "A label such as Ti1 counts that element's sites, in the structure's order.", "The formation energy is relative to ω-Ti (lower in r²SCAN than its usual form), bcc W, fcc Al and graphite.", "Our list of phases has no other structure of this formula, so none was compared."], "values": {"formation_energy_eV_per_atom": -0.642, "energy_above_hull_meV_per_atom": 12, "cohesive_energy_eV_per_atom": 6.33, "band_gap_eV": 0.0, "states_at_fermi_level_per_eV_per_atom": 0.32, "unenhanced_sommerfeld_coefficient_mJ_per_K2_per_mol_of_atoms": 0.75, "density_g_per_cm3": 6.98, "volume_Å3_per_atom": 13.41, "magnetic_order": "none", "formation_energy_with_spin_orbit_eV_per_atom": -0.635, "band_gap_with_spin_orbit_eV": 0.0, "states_at_fermi_level_with_spin_orbit_per_eV_per_atom": 0.32, "dimensions_of_bonding": 3, "is_polar": false, "nearest_neighbours_Å": {"W–C": 2.06, "Ti–C": 2.1, "W–Al": 2.79}, "neighbours": {"Ti1 and Ti2": "3 C at 2.10 to 2.13 Å, 3 Al at 2.83 to 2.84 Å, 4 W at 2.93 to 3.05 Å and 5 Ti at 2.97 to 3.05 Å", "W": "3 C (1 at 2.06 and 2 at 2.10 Å), 3 Al (1 at 2.79, 1 at 2.80 and 1 at 2.81 Å), 1 W at 2.90 Å and 8 Ti (2 at 2.93, 4 at 3.00 and 2 at 3.05 Å)", "Al1 and Al2": "2 W at 2.79 to 2.81 Å, 4 Ti at 2.83 to 2.84 Å and 6 Al at 2.84 to 3.11 Å [anticuboctahedron]", "C1": "2 W at 2.06 Å and 4 Ti at 2.13 Å [CW₂Ti₄ octahedron]", "C2": "2 W at 2.10 Å and 4 Ti (1 at 2.10, 1 at 2.11 and 2 at 2.12 Å) [CW₂Ti₄ octahedron]"}, "lowest_mixture_of_other_formulas": [{"formula": "Ti4AlC3", "space_group": "P6_3/mmc", "share_of_atoms": 0.667, "formation_energy_eV_per_atom": -0.909, "structure_is_from": "OQMD"}, {"formula": "W3Al8", "space_group": "C2/m", "share_of_atoms": 0.175, "formation_energy_eV_per_atom": -0.2, "structure_is_by_analogy": true}, {"formula": "W3Al", "space_group": "Pm-3n", "share_of_atoms": 0.159, "formation_energy_eV_per_atom": -0.082, "structure_is_by_analogy": true}], "energy_above_that_mixture_meV_per_atom": 12}, "structure": {"cell": {"a": 9.039, "b": 5.225, "c": 13.96, "beta": 102.51}, "sites": [["Ti", "8f", 0.1126, 0.0808, 0.089], ["Ti", "8f", 0.2191, 0.0858, 0.411], ["W", "8f", 0.0578, 0.4141, 0.9163], ["Al", "4e", 0, 0.8975, 0.25], ["Al", "8f", 0.1572, 0.4267, 0.2493], ["C", "4c", 0.25, 0.25, 0], ["C", "8f", 0.0838, 0.2486, 0.5]], "relaxed_in": "r²SCAN", "before_relaxation": {"source": "a calculated one from the Open Quantum Materials Database", "space_group": "C2/c", "cell": {"a": 9.088, "b": 5.253, "c": 13.977, "beta": 102.59}, "sites": [["Ti", "8f", 0.1126, 0.0801, 0.0893], ["Ti", "8f", 0.219, 0.0854, 0.4108], ["W", "8f", 0.0577, 0.4144, 0.9163], ["Al", "4e", 0, 0.8982, 0.25], ["Al", "8f", 0.1578, 0.4247, 0.2494], ["C", "4c", 0.25, 0.25, 0], ["C", "8f", 0.0837, 0.2487, 0.5]]}}, "notes_on_the_results": {"notes": ["Through its 3 C, each Ti shares edges with 2 Ti and 1 W, and corners with 5 Ti (Ti–C–Ti 90 to 180°) and 4 W. Through its 3 C, W shares edges with 2 Ti and 1 W, and corners with 8 Ti and 1 W (W–C–W 180°). That count leaves out Al.", "No lower state came from starting with parallel spins."]}, "run_times": {"relaxation_and_ground_state": ["The learned potential PET-MAD, first guess at the structure, which DFT may not use (24 atoms): 12 s on 4 vCPUs (AMD EPYC).", "r²SCAN single point, 5 runs (24 atoms): from 9 s (96 k-points, light settings) to 21 s (300 k-points) on 16 vCPUs (AMD EPYC), summing to 65 s.", "r²SCAN relaxation (24 atoms, 120 k-points, 6 steps): 20 s on 16 vCPUs (AMD EPYC).", "r²SCAN single point with band energies (24 atoms, 160 k-points, bands at 215 k-points): 28 s on 16 vCPUs (AMD EPYC).", "r²SCAN single point with density of states (24 atoms, 72 k-points, 576-point k-mesh for the density of states): 19 s on 16 vCPUs (AMD EPYC).", "r²SCAN+SOC single point with density of states (24 atoms, 72 k-points, 576-point k-mesh for the density of states): 77 s on 16 vCPUs (AMD EPYC).", "Together these used 57 vCPU-minutes."]}}